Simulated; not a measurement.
{"property": "migration barrier of a dopant or an impurity", "host": "HfZrO4", "host_structure": "ordered ferroelectric", "guest": "H", "defect": "interstitial H", "charge": 1, "unpaired_electrons": 0, "choice_of_charge": "A rough first look in r²SCAN tried the charges +1 and −1. This one was taken as the lowest of those over part of the gap. It needn't be the stable one at a given Fermi level.", "definition": "The highest point of the lowest path that was found on which the guest can travel without end in at least one direction, counted from the defect's lowest form (a form is a relaxed local minimum), at a fixed charge and spin. As for diffusion in equilibrium, the path needn't pass through that form, though a guest that starts there has to get out of it first. The guest may take a host atom's site while that atom stays beside it (within 3.3 Å for the lowest form, unless the path has a lower one, and about 4.7 Å on the way, or 0.3 Å more in the larger cell). It leaves out the energy to form the defect, and any trapping at others.", "method": "Plane-wave PAW DFT in our DFT code, on the host's r²SCAN lattice, with the supercell fixed and all atoms free. Forms were relaxed from many starts and joined by climbing-image elastic bands, in r²SCAN at 420 eV, in 96 sites with one mean-value k-point. The search then went on from its low forms and hops in 240 sites with the Γ point. In all it took 112 relaxations and 95 bands in r²SCAN. r²SCAN's barrier is from single points on the deciding structures, at 520 eV with one mean-value k-point. HSE06's adds to each of those the change from r²SCAN to HSE06 in the 96-site cell, where both relaxed the forms and the bands. HSE06 had no search of its own. The barrier has no spin polarisation. Single points at 420 eV, with the searches' k-points, then tested the lowest form and the highest saddle against r²SCAN's triplet and, if that lay under 2.5 eV above, against a start with opposite spins. Warnings about magnetism can come from those. A charged cell has a uniform background, and no correction, which would nearly cancel in a barrier. There is no zero-point, thermal, spin–orbit or added dispersion term.", "known_errors": "Against measured barriers of interstitials, r²SCAN missed 13 in covalent semiconductors, mostly silicon, by 0.11 eV on average (at worst 0.75 too low); 5 of H, Li and He in TiO₂, SnO₂ and In₂O₃ by 0.42 eV on average (at worst 1.15 too low); and 10 loosely measured ones, most in nitrides, by 0.43 eV on average (at worst 1.15 too low). HSE06 did about as well. None was of a halogen or in HfO₂, ZrO₂ or Al₂O₃, and a measured barrier can include trapping or be along a harder direction. The search can miss a lower form or path. A second one, with other random starts and twice the effort, moved 3 of 97 barriers by over 0.1 eV. VASP, on the same structures, came within 0.02 eV of 18 r²SCAN barriers of closed-shell defects in hosts with a gap, on average, and 0.11 at worst.", "migration_barrier_eV": {"r2SCAN": 0.83, "HSE06": 0.84}, "r2SCAN_barrier_is_for_travel": "within the (0 1 0) plane, to within about 0.05 eV", "directions": {"about": "These are r²SCAN's as relaxed, and those by extent count from form A. Directions and planes are in the conventional cell, and stand for their equivalents, which together may span more dimensions than one path does. All but the lowest had a lighter search, and so are upper bounds.", "r2SCAN_barriers_by_extent_of_travel_eV": {"along [0 0 1]": 0.84, "within the (0 1 0) plane": 0.85, "in all three dimensions": 1.36}}, "path": {"about": "Structures and energies here are r²SCAN's as relaxed, before the final single points, and energies count from form A. A letter stands for all of a form's copies by symmetry, and a hop may be taken either way. Up to five of the lowest forms are listed, with those on the path. Other atoms than those named may lie well off their sites.", "forms": {"A": {"r2SCAN_energy_eV": 0.0, "is": "H between the sites. Nearest to the guest are 1 O at 0.97 Å."}, "B": {"r2SCAN_energy_eV": 0.04, "is": "H between the sites. Nearest to the guest are 1 O at 0.97 Å."}, "C": {"r2SCAN_energy_eV": 0.19, "is": "H between the sites. Nearest to the guest are 1 O at 0.99 Å and 1 O at 1.75 Å."}, "D": {"r2SCAN_energy_eV": 0.22, "is": "H between the sites. Nearest to the guest are 1 O at 0.98 Å and 1 O at 1.76 Å."}, "E": {"r2SCAN_energy_eV": 0.57, "is": "H between the sites. Nearest to the guest are 1 O at 1.05 Å and 1 O at 1.47 Å."}}, "hops": [{"hop": 1, "between": ["A", "D"], "largest_moves": "H by 2.6 Å", "r2SCAN_energies_along_it_eV": [0.0, 0.29, 0.72, 0.8, 0.5, 0.3, 0.22]}, {"hop": 2, "between": ["C", "D"], "largest_moves": "H by 2.5 Å", "r2SCAN_energies_along_it_eV": [0.19, 0.46, 0.84, 0.75, 0.75, 0.3, 0.22], "is_the_highest": true}, {"hop": 3, "between": ["A", "C"], "largest_moves": "H by 1.3 Å", "r2SCAN_energies_along_it_eV": [0.0, 0.16, 0.43, 0.26, 0.19]}], "a_sequence_of_hops_that_repeats": [1, 2, 3], "at_the_highest_saddle": "Nearest to the guest are 1 O at 0.99 Å and 1 O at 1.74 Å.", "in_HSE06": "Its value is from another path than this one, which comes close in r²SCAN."}, "r2SCAN_as_relaxed_by_sites_in_the_supercell_eV": {"96": 0.83, "240": 0.83, "96, for the larger cell's form and saddle": 0.83}, "structures": {"about": "The cells are the host's r²SCAN ones. The atoms are those within 4.5 Å of the guest, in Å from it, as r²SCAN relaxed them. The saddle needn't lie beside the lowest form.", "space_group": "Pc (7)", "conventional_cell_ang": [[5.079, 0.0, 0.0], [0.0, 5.051, 0.0], [-0.016, 0.0, 5.266]], "supercell_ang": [[10.173, -10.103, -5.266], [-10.173, -10.103, 5.266], [-5.046, -10.103, -10.531]], "lowest_form": ["H 0.00 0.00 0.00", "O -0.31 0.56 -0.73", "O -0.96 -1.36 1.08", "O -0.38 1.29 1.79", "Zr -2.37 -0.47 -0.26", "O 1.55 -1.38 1.30", "Hf 0.34 2.44 0.12", "O -0.97 -1.74 -1.53", "O 2.12 1.30 0.57", "O 1.56 -1.78 -1.32", "Hf 0.34 -0.47 -2.65", "Hf 0.30 -0.41 2.73", "Hf 0.30 -2.79 0.06", "Zr 2.86 -0.40 -0.27", "O 2.13 0.56 -2.07", "O -2.95 1.28 0.58", "O -2.93 0.55 -2.04", "O -0.40 1.25 -3.40", "O -0.94 3.22 -1.47", "O 1.59 3.29 -1.31", "O 2.12 0.57 3.22", "Zr -2.24 2.27 2.37", "O -0.96 3.70 1.16", "O -3.53 -1.41 1.30", "O -0.41 -3.77 1.80", "O -3.55 -1.82 -1.33", "O 1.57 3.67 1.32", "O -0.97 -1.78 3.74", "Zr -2.25 -2.79 2.37", "Zr -2.24 2.27 -2.90", "Zr 2.85 2.27 2.37", "O 2.11 -3.76 0.57", "O -2.97 0.56 3.20", "O 4.12 -1.41 1.11", "O -0.43 0.60 4.43"], "highest_saddle": ["H 0.00 0.00 0.00", "O -0.70 0.40 0.58", "O 1.54 0.48 -0.66", "Hf -0.24 1.63 -1.29", "Hf -0.22 -1.40 1.64", "O -0.94 -0.15 -2.02", "O 1.03 -2.21 0.13", "O 1.60 -0.27 2.02", "O -1.49 -2.19 -0.04", "Zr 2.28 1.46 1.15", "Zr 2.32 -1.22 -1.48", "O 1.01 2.86 0.06", "O -1.52 2.78 -0.11", "Zr -2.77 -1.21 -1.47", "O -0.96 -0.24 3.22", "Zr -2.85 1.51 1.17", "O -3.46 0.50 -0.61", "O 1.59 -0.22 -3.27", "O 1.06 2.50 -2.57", "O 1.03 -2.57 -2.51", "Hf -0.23 -3.57 -1.13", "O 1.01 2.45 2.72", "O -1.51 2.43 2.50", "O 1.03 -2.63 2.77", "Hf -0.22 -1.21 -3.77", "O -3.46 -0.24 1.99", "O -1.49 -2.56 -2.70", "O -1.48 2.51 -2.78", "O -1.52 -2.67 2.61", "Hf -0.24 3.82 1.48", "O 4.10 0.45 0.58", "O 3.59 -2.22 -0.10", "Hf -0.25 1.47 4.12", "Zr 2.33 -3.60 1.15"]}, "warnings_in_any_run_including_those_set_aside": {"cutoff_below_recommended": "The cutoff of 420 eV is below the recommended 500 eV.", "neb_end_point": "The last end point is at least 0.016 eV higher than another geometry on the same side of the energy maximum, so the barrier from this end point is underestimated.", "lost_moment": "An atom or the cell lost its initial magnetic moment."}, "run_times": ["a first look at one charge, with several r²SCAN relaxations side by side, in our DFT code (97 atoms): 288 s on 16 vCPUs (AMD EPYC).", "a stretch of the search, which is many r²SCAN relaxations and elastic bands, in our DFT code, 4 runs (97 to 241 atoms): 952 to 6,299 s each on 16 vCPUs (AMD EPYC).", "r²SCAN single point, in our DFT code, 2 runs (97 atoms): 26 to 32 s each on 16 vCPUs (AMD EPYC).", "r²SCAN single point, at the higher cutoff and on the finer mesh, in our DFT code, 7 runs (241 atoms): 92 to 117 s each on 16 vCPUs (AMD EPYC).", "relaxations in r²SCAN and then in HSE06, in our DFT code, 3 runs (97 atoms): 82 to 115 s each on 16 vCPUs (AMD EPYC).", "elastic bands in r²SCAN and then in HSE06, with their ends' relaxations, in our DFT code, 4 runs (97 atoms): 471 to 737 s each on 16 vCPUs (AMD EPYC).", "HSE06 single point, in our DFT code (97 atoms): 88 s on 16 vCPUs (AMD EPYC).", "r²SCAN single points that test a closed shell against spin-polarised states, in our DFT code, 3 runs (97 to 241 atoms): 79 to 215 s each on 16 vCPUs (AMD EPYC, Intel Xeon)."]}